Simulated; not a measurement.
{"series": "Adatoms on two layers of pseudomorphic Ta on Mo(110)", "what_changes": "the adatom", "about": "These values are gathered from the members' own records, and the series may have further members that aren't given here. A pair of members is compared in the methods that have both. The methods disagree on it if two put it in opposite orders, each by more than any stated margin, and it's otherwise too close to tell if one is within that margin. Signs are counted likewise. A percentage is null where the mean size is within the margin. Agreement between methods doesn't show that they're right.", "quantities": [{"quantity": "barrier for hopping, in the easiest direction, in eV", "methods_and_checks": ["Plane-wave PAW in the DFT code. Sites and paths were searched on a learned potential that was corrected to each member's first method, and were converged in every semilocal one, while any hybrid's values are single points. A barrier for hopping is the highest saddle on the lowest route that was found from the adatom's lowest site to a copy of it, less that site's energy. On flat faces, mostly of metals, r²SCAN+rVV10's barriers have a median error of 26% against 87 measurements, which misses our mark of 20%. No strained, capped, alloyed or partly covered metal was among them."], "members": [{"member": "Co", "note": "Its own record lists a doubt.", "r²SCAN+rVV10": 0.409, "PBEsol": 0.555, "RPBE": 0.479}, {"member": "Cu", "r²SCAN+rVV10": 0.298, "PBEsol": 0.307, "RPBE": 0.256}, {"member": "Mo", "r²SCAN+rVV10": 0.456, "PBEsol": 0.474, "RPBE": 0.479}, {"member": "Ru", "r²SCAN+rVV10": 0.616, "PBEsol": 0.624, "RPBE": 0.608}, {"member": "W", "r²SCAN+rVV10": 0.63, "PBEsol": 0.628, "RPBE": 0.629}], "agreement": {"margin": 0.02, "all methods": {"on_each_member's_sign": {"agree": 5, "disagree": 0}, "on_each_pair's_order": {"agree": 8, "disagree": 1, "too_close_to_tell": 1}}, "PBEsol against r²SCAN+rVV10": {"on_each_member's_sign": {"agree": 5, "disagree": 0}, "on_each_pair's_order": {"agree": 8, "disagree": 1, "too_close_to_tell": 1}, "mean_difference": 0.0358, "mean_absolute_difference_as_percent_of_the_mean_size": 7.6, "mean_absolute_difference_in_changes_between_members_as_percent_of_their_mean_size": 35.1}, "RPBE against r²SCAN+rVV10": {"on_each_member's_sign": {"agree": 5, "disagree": 0}, "on_each_pair's_order": {"agree": 8, "disagree": 0, "too_close_to_tell": 2}, "mean_difference": 0.0084, "mean_absolute_difference_as_percent_of_the_mean_size": 6.0, "mean_absolute_difference_in_changes_between_members_as_percent_of_their_mean_size": 29.3}}}, {"quantity": "adsorption energy, in eV", "methods_and_checks": ["Plane-wave PAW in the DFT code. Sites and paths were searched on a learned potential that was corrected to each member's first method, and were converged in every semilocal one, while any hybrid's values are single points. An adsorption energy is from the clean slab and the free atom, and is negative where the atom binds. Against 26 measured adsorption energies of metal atoms, nearly all on metals, r²SCAN+rVV10's median error is 26% (0.53 eV; always guessing the measured median gives 15%), and it binds too strongly in 21. That misses our mark of 10%."], "members": [{"member": "Co", "note": "Its own record lists a doubt.", "r²SCAN+rVV10": -4.571, "PBEsol": -5.438, "RPBE": -4.248}, {"member": "Cu", "r²SCAN+rVV10": -4.114, "PBEsol": -4.015, "RPBE": -3.284}, {"member": "Mo", "r²SCAN+rVV10": -4.404, "PBEsol": -5.359, "RPBE": -4.287}, {"member": "Ru", "r²SCAN+rVV10": -6.602, "PBEsol": -7.407, "RPBE": -6.117}, {"member": "W", "r²SCAN+rVV10": -6.029, "PBEsol": -6.757, "RPBE": -5.653}], "agreement": {"margin": 0.02, "all methods": {"on_each_member's_sign": {"agree": 5, "disagree": 0}, "on_each_pair's_order": {"agree": 9, "disagree": 1}}, "PBEsol against r²SCAN+rVV10": {"on_each_member's_sign": {"agree": 5, "disagree": 0}, "on_each_pair's_order": {"agree": 10, "disagree": 0}, "mean_difference": -0.651, "mean_absolute_difference_as_percent_of_the_mean_size": 13.4, "mean_absolute_difference_in_changes_between_members_as_percent_of_their_mean_size": 34.0}, "RPBE against r²SCAN+rVV10": {"on_each_member's_sign": {"agree": 5, "disagree": 0}, "on_each_pair's_order": {"agree": 9, "disagree": 1}, "mean_difference": 0.426, "mean_absolute_difference_as_percent_of_the_mean_size": 8.3, "mean_absolute_difference_in_changes_between_members_as_percent_of_their_mean_size": 24.1}}}]}